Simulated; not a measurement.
{"formula": "RbNI", "space_group": "P2_1/c", "property": "relaxed structure and formation energy", "method": {"name": "r²SCAN+rVV10", "program": "dft"}, "notes": ["A learned potential took the relaxation's first steps, and DFT finished it. No distortion of lower symmetry was looked for, except any that an order of spins or orbitals brings, so the crystal may be unstable against one.", "The values with spin–orbit coupling rest on a further run, with no atom moved. All the others leave it out.", "The hull is built from a list of measured and predicted phases of these elements, in the same method. Most of those were relaxed by a learned potential and then loosely by DFT, which in a few left the potential's cell as it was.", "The formation energy is relative to bcc Rb, N₂ molecules and solid I₂.", "Our list of phases has no other structure of this formula, so none was compared.", "The gap in r²SCAN+rVV10 is typically 20 to 30% too narrow, by our tests.", "With spin–orbit coupling a gap in r²SCAN+rVV10 is usually too narrow, so it needn't be nearer the real one than the gap without."], "values": {"formation_energy_eV_per_atom": -1.107, "energy_above_hull_meV_per_atom": 49, "cohesive_energy_eV_per_atom": 3.47, "band_gap_eV": 3.72, "gap_is_direct": true, "least_direct_gap_eV": 3.72, "density_g_per_cm3": 2.78, "volume_Å3_per_atom": 45.05, "magnetic_order": "none", "formation_energy_with_spin_orbit_eV_per_atom": -1.098, "band_gap_with_spin_orbit_eV": 3.43, "least_direct_gap_with_spin_orbit_eV": 3.43, "dimensions_of_bonding": 3, "is_polar": false, "nearest_neighbours_Å": {"N–N": 1.09, "Rb–N": 3.16, "Rb–I": 3.61}, "neighbours": {"Rb": "1 N at 3.16 Å and 5 I (2 at 3.61, 2 at 3.63 and 1 at 3.64 Å) [RbNI₅ octahedron, angles 74 to 100°]", "N": "1 N at 1.09 Å and 1 Rb at 3.16 Å", "I": "5 Rb (2 at 3.61, 2 at 3.63 and 1 at 3.64 Å)"}, "lowest_mixture_of_other_formulas": [{"formula": "RbI", "space_group": "Fm-3m", "share_of_atoms": 0.667, "formation_energy_eV_per_atom": -1.71, "structure_is_from": "the Materials Project"}, {"formula": "N2", "space_group": "P4_2/mnm", "share_of_atoms": 0.333, "formation_energy_eV_per_atom": -0.047, "structure_is_from": "the Materials Project"}], "energy_above_that_mixture_meV_per_atom": 49}, "structure": {"cell": {"a": 10.659, "b": 5.149, "c": 10.143, "beta": 103.79}, "sites": [["Rb", "4e", 0.1659, 0.2473, 0.4166], ["N", "4e", 0.456, 0.0587, 0.989], ["I", "4e", 0.1861, 0.75, 0.1717]], "relaxed_in": "r²SCAN+rVV10", "before_relaxation": {"source": "a calculated one from the Alexandria database", "space_group": "P2_1/c", "cell": {"a": 11, "b": 5.237, "c": 10.354, "beta": 99.34}, "sites": [["Rb", "4e", 0.1641, 0.249, 0.4033], ["N", "4e", 0.4558, 0.0519, 0.9853], ["I", "4e", 0.1777, 0.7493, 0.1562]]}}, "notes_on_the_results": {"notes": ["No moments survive from a start with parallel spins.", "The band gap is direct, at Γ. The conduction bands are as low at the zone-boundary point k = (0.5, 0, 0), to within 0.01 eV. Here k is in the reciprocal axes of the conventional cell."], "on_the_method": {"known_error": "On compounds with a large volume per atom in our tests, it missed measured formation enthalpies by 0.06 eV per atom and volumes by 1.7% on average. Its competing phases and elements may have used any of our builds. Put on one zero, their energies agreed within 0.13 meV per atom in nine of ten, but about one magnetic run in fifty ended in another state."}}, "run_times": {"relaxation_and_ground_state": ["The learned potential PET-MAD, first guess at the structure, which DFT may not use (12 atoms): 10 s on 4 vCPUs (AMD EPYC).", "r²SCAN+rVV10 single point, 2 runs (12 atoms): 21 s (12 k-points) and 25 s (24 k-points, spin-polarised) on 4 vCPUs (Intel Xeon).", "r²SCAN+rVV10 relaxation, 2 runs (12 atoms): 13 s (72 k-points, 2 steps) and 25 s (24 k-points, 9 steps) on 16 vCPUs (Intel Xeon).", "r²SCAN+rVV10 single point with band energies (12 atoms, 24 k-points, bands at 61 k-points): 14 s on 16 vCPUs (Intel Xeon).", "r²SCAN+rVV10 single point with band energies (12 atoms, 24 k-points, bands at 11 k-points): 37 s on 4 vCPUs (Intel Xeon).", "r²SCAN+rVV10+SOC single point with band energies, 2 runs (12 atoms, 12 k-points): 14 s (bands at 12 k-points) and 23 s (with a search for the band edges over many further k-points) on 16 vCPUs (Intel Xeon).", "Together these used 30 vCPU-minutes."]}}